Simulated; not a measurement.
{"formula": "OsS2", "space_group": "Pa-3", "property": "the gap and the moments in a hybrid functional", "method": {"name": "a hybrid functional, starting from the crystal as relaxed in r²SCAN", "program": "dft", "settings": {"hybrid": "r2SCAN0"}, "run_in": "r²SCAN0", "as_run": ["The DFT code calculated the crystal as relaxed in r²SCAN, with no atom moved, in r²SCAN0, which has 25% exact exchange at every range, with the rest of exchange and correlation from r²SCAN."], "in_general": "Bands and any moments are made self-consistent in the hybrid from the ground state's magnetic order, with atoms held and without spin–orbit coupling. The less a crystal screens, the more exact exchange it needs. In our tests against 125 nonmagnetic solids' measured gaps, HSE06 was mostly nearer where PBE0 gave under 5 eV, which averaged 0.5 too wide. PBE0 was nearer above. Beyond 6.5 eV both fell short. The DFT code gives the levels and the moments, and our own scripts find the band edges among them."}, "notes": ["The DFT code calculated the crystal as relaxed in r²SCAN, with no atom moved, in r²SCAN0, which has 25% exact exchange at every range, with the rest of exchange and correlation from r²SCAN."], "values": {"band_gap_by_r²SCAN0_in_eV": 1.58}, "structure": {"cell": {"a": 5.638}, "sites": [["Os", "4a", 0, 0, 0], ["S", "8c", 0.385, 0.385, 0.385]], "relaxed_in": "r²SCAN", "starting_structure": "a measured one from the Crystallography Open Database"}, "notes_on_the_results": {"notes": ["Band gap (r²SCAN0): 1.58 eV, indirect, from a point near k = (0.45, 0, 0) to Γ. The least direct gap is 1.91 eV, at Γ. r²SCAN's own gap is 0.15 eV, and its least direct gap is 0.44 eV. Here k is in the reciprocal axes of the conventional cell."]}, "run_times": {"this_calculation": ["r²SCAN0 single point (12 atoms, 5×5×5 k-mesh): 13 s on 16 vCPUs (AMD EPYC).", "r²SCAN0 single point with band energies, 2 runs (12 atoms, 5×5×5 k-mesh, bands at 3 k-points): 36 to 50 s each on 16 vCPUs.", "Together these used 26 vCPU-minutes."]}}